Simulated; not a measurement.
{"series": "SiClCH3* → SiCH3* + Cl*, on the clean faces of conductors", "what_changes": "the face", "about": "These values are gathered from the members' own records, and the series may have further members that aren't given here. A pair of members is compared in the methods that have both. The methods disagree on it if two put it in opposite orders, each by more than any stated margin, and it's otherwise too close to tell if one is within that margin. Signs are counted likewise. A percentage is null where the mean size is within the margin. Agreement between methods doesn't show that they're right.", "quantities": [{"quantity": "the reaction's energy, in eV", "methods_and_checks": ["Plane-wave PAW DFT. rev-vdW-DF2 made the structures and vibrations, from starts that learned potentials proposed, and r²SCAN+rVV10, optB88-vdW and RPBE are single points on those structures. optB88-vdW is close kin to rev-vdW-DF2, so their agreement shows little, and RPBE has no dispersion, so it binds large fragments too weakly. A star marks what is adsorbed. Each fragment is alone in its cell on a clean face, where a film that grows is crowded and rough. Energies are electronic, with no zero-point energy unless they say so. Against 9 binding energies of H, O and small molecules on Ru, Rh and Ir, derived from measurements, the mean absolute error was 0.33 eV (29% of the mean size) in rev-vdW-DF2, 0.49 (43%) in r²SCAN+rVV10, 0.33 (29%) in optB88-vdW and 0.29 (25%) in RPBE. In rev-vdW-DF2, all of them were too strong. RPBE's error is mostly that of NH₃ and two alkanes, which it binds too weakly or not at all. In rev-vdW-DF2, 7 differences between them of over 0.2 eV (0.61 on average) were 25% off, and 100% had the right sign. So rev-vdW-DF2 missed our pass mark (0.2 eV and 25%, with differences under 50% off and 85% right in sign). Trends between faces are barely tested. No measured case had a halogen, a precursor or a large ligand, or was on Mo or a compound."], "members": [{"member": "C49-TiSi₂(021)", "rev-vdW-DF2": -0.65, "r²SCAN+rVV10": -0.67, "optB88-vdW": -0.54, "RPBE": -0.5}, {"member": "C54-TiSi₂(111)", "rev-vdW-DF2": 0.11, "r²SCAN+rVV10": 0.19, "optB88-vdW": 0.21, "RPBE": 0.22}, {"member": "C54-TiSi₂(131)", "rev-vdW-DF2": -0.97, "r²SCAN+rVV10": -1.12, "optB88-vdW": -0.98, "RPBE": -1.07}, {"member": "Co(0001)", "rev-vdW-DF2": -0.55, "r²SCAN+rVV10": -0.54, "optB88-vdW": -0.5, "RPBE": -0.42}, {"member": "CoSi(100)", "rev-vdW-DF2": 0.14, "r²SCAN+rVV10": 0.11, "optB88-vdW": 0.15, "RPBE": 0.05}, {"member": "CoSi₂(110)", "rev-vdW-DF2": -0.39, "r²SCAN+rVV10": -0.62, "optB88-vdW": -0.22, "RPBE": -0.39}, {"member": "CoSi₂(111)", "rev-vdW-DF2": 0.03, "r²SCAN+rVV10": -0.23, "optB88-vdW": 0.2, "RPBE": -0.05}, {"member": "CsCl-type RuSi(110)", "rev-vdW-DF2": 0.47, "r²SCAN+rVV10": 0.44, "optB88-vdW": 0.55, "RPBE": 0.58}, {"member": "Cu(111)", "rev-vdW-DF2": -0.04, "r²SCAN+rVV10": -0.25, "optB88-vdW": 0.02, "RPBE": 0.11}, {"member": "HfSi(210)", "rev-vdW-DF2": 0.12, "r²SCAN+rVV10": 0.12, "optB88-vdW": 0.14, "RPBE": 0.09}, {"member": "Ir(111)", "rev-vdW-DF2": -0.24, "r²SCAN+rVV10": -0.36, "optB88-vdW": -0.16, "RPBE": -0.12}, {"member": "IrSi(011)", "rev-vdW-DF2": 0.02, "r²SCAN+rVV10": -0.02, "optB88-vdW": 0.05, "RPBE": -0.2}, {"member": "MnP-type RhSi(011)", "rev-vdW-DF2": -0.01, "r²SCAN+rVV10": -0.02, "optB88-vdW": -0.01, "RPBE": -0.26}, {"member": "Mo(110)", "rev-vdW-DF2": -1.65, "r²SCAN+rVV10": -1.77, "optB88-vdW": -1.63, "RPBE": -1.55}, {"member": "Mo₃Si(110)", "rev-vdW-DF2": 0.0, "r²SCAN+rVV10": -0.03, "optB88-vdW": 0.05, "RPBE": -0.03}, {"member": "Mo₅Si₃(110)", "rev-vdW-DF2": -0.38, "r²SCAN+rVV10": -0.44, "optB88-vdW": -0.34, "RPBE": -0.27}, {"member": "NbSi₂(10-12)", "rev-vdW-DF2": -0.88, "r²SCAN+rVV10": -0.88, "optB88-vdW": -0.76, "RPBE": -0.68}, {"member": "Ni(111)", "rev-vdW-DF2": -0.5, "r²SCAN+rVV10": -0.59, "optB88-vdW": -0.44, "RPBE": -0.35}, {"member": "NiSi(010)", "rev-vdW-DF2": -0.25, "r²SCAN+rVV10": -0.24, "optB88-vdW": -0.21, "RPBE": -0.32}, {"member": "NiSi(111)", "rev-vdW-DF2": -0.85, "r²SCAN+rVV10": -1.07, "optB88-vdW": -0.74, "RPBE": -0.78}, {"member": "NiSi₂(111)", "rev-vdW-DF2": -0.25, "r²SCAN+rVV10": -0.33, "optB88-vdW": -0.23, "RPBE": -0.31}, {"member": "PtSi(011)", "rev-vdW-DF2": -0.44, "r²SCAN+rVV10": -0.57, "optB88-vdW": -0.39, "RPBE": -0.48}, {"member": "Ru(0001)", "rev-vdW-DF2": -0.77, "r²SCAN+rVV10": -0.85, "optB88-vdW": -0.7, "RPBE": -0.65}, {"member": "TaSi₂(10-12)", "rev-vdW-DF2": -0.7, "r²SCAN+rVV10": -0.76, "optB88-vdW": -0.56, "RPBE": -0.49}, {"member": "TiSi(210)", "rev-vdW-DF2": 0.16, "r²SCAN+rVV10": 0.21, "optB88-vdW": 0.15, "RPBE": 0.28}, {"member": "Ti₅Si₃(0001)", "note": "SiClCH3* has no spin in r²SCAN+rVV10, which would make the slab a stronger magnet. Its energy includes rev-vdW-DF2's change with spin less the clean slab's, of -0.01 eV. SiClCH3* had the program's warning on its electronic state: unconfirmed state. SiCH3* has no spin in r²SCAN+rVV10, which would make the slab a stronger magnet. Its energy includes rev-vdW-DF2's change with spin less the clean slab's, of -0.01 eV. SiCH3* had the program's warning on its electronic state: unconfirmed state. Cl* has no spin in r²SCAN+rVV10, which would make the slab a stronger magnet. Its energy includes rev-vdW-DF2's change with spin less the clean slab's, of -0.03 eV. Cl* had the program's warning on its electronic state: unconfirmed state.", "rev-vdW-DF2": -1.11, "r²SCAN+rVV10": -1.16, "optB88-vdW": -1.06, "RPBE": -0.91}, {"member": "ZrSi₂(021)", "rev-vdW-DF2": -0.75, "r²SCAN+rVV10": -0.78, "optB88-vdW": -0.65, "RPBE": -0.66}, {"member": "hexagonal MoSi₂(10-11)", "rev-vdW-DF2": -0.48, "r²SCAN+rVV10": -0.58, "optB88-vdW": -0.37, "RPBE": -0.36}, {"member": "tetragonal MoSi₂(110)", "rev-vdW-DF2": -0.3, "r²SCAN+rVV10": -0.29, "optB88-vdW": -0.32, "RPBE": -0.36}, {"member": "tetragonal MoSi₂(112)", "note": "SiCH3* moves distant atoms of the slab by up to 0.42 Å, so its energy may include a change of the face itself.", "rev-vdW-DF2": -0.3, "r²SCAN+rVV10": -0.37, "optB88-vdW": -0.21, "RPBE": -0.4}, {"member": "tetragonal WSi₂(112)", "rev-vdW-DF2": -0.27, "r²SCAN+rVV10": -0.32, "optB88-vdW": -0.26, "RPBE": -0.39}, {"member": "δ-Ni₂Si(100)", "rev-vdW-DF2": -0.15, "r²SCAN+rVV10": -0.19, "optB88-vdW": -0.13, "RPBE": -0.2}], "agreement": {"margin": 0.05, "all methods but RPBE": {"on_each_member's_sign": {"agree": 27, "disagree": 1, "too_close_to_tell": 4}, "on_each_pair's_order": {"agree": 424, "disagree": 10, "too_close_to_tell": 62}}, "all methods": {"on_each_member's_sign": {"agree": 26, "disagree": 2, "too_close_to_tell": 4}, "on_each_pair's_order": {"agree": 398, "disagree": 27, "too_close_to_tell": 71}}, "r²SCAN+rVV10 against rev-vdW-DF2": {"on_each_member's_sign": {"agree": 27, "disagree": 0, "too_close_to_tell": 5}, "on_each_pair's_order": {"agree": 441, "disagree": 3, "too_close_to_tell": 52}, "mean_difference": -0.0672, "mean_absolute_difference_as_percent_of_the_mean_size": 17.7, "mean_absolute_difference_in_changes_between_members_as_percent_of_their_mean_size": 17.9}, "optB88-vdW against rev-vdW-DF2": {"on_each_member's_sign": {"agree": 27, "disagree": 0, "too_close_to_tell": 5}, "on_each_pair's_order": {"agree": 441, "disagree": 2, "too_close_to_tell": 53}, "mean_difference": 0.0606, "mean_absolute_difference_as_percent_of_the_mean_size": 14.5, "mean_absolute_difference_in_changes_between_members_as_percent_of_their_mean_size": 11.7}, "RPBE against rev-vdW-DF2": {"on_each_member's_sign": {"agree": 26, "disagree": 0, "too_close_to_tell": 6}, "on_each_pair's_order": {"agree": 419, "disagree": 13, "too_close_to_tell": 64}, "mean_difference": 0.03, "mean_absolute_difference_as_percent_of_the_mean_size": 25.6, "mean_absolute_difference_in_changes_between_members_as_percent_of_their_mean_size": 28.1}}}, {"quantity": "the barrier, as the rise from the reactants to the highest of them, the top and the products, in eV", "methods_and_checks": ["Plane-wave PAW DFT. rev-vdW-DF2 made the structures and vibrations, from starts that learned potentials proposed, and r²SCAN+rVV10, optB88-vdW and RPBE are single points on those structures. optB88-vdW is close kin to rev-vdW-DF2, so their agreement shows little, and RPBE has no dispersion, so it binds large fragments too weakly. A star marks what is adsorbed. Each fragment is alone in its cell on a clean face, where a film that grows is crowded and rough. Energies are electronic, with no zero-point energy unless they say so. Against 15 barriers of small molecules on Ru, Rh, Ir and NiAl, derived from measurements (three are those of functionals that match molecular beams, one of them RPBE), the mean absolute error was 0.41 eV (46% of the mean size) in rev-vdW-DF2, 0.50 (55%) in r²SCAN+rVV10, 0.35 (39%) in optB88-vdW and 0.16 (18%) in RPBE. On average rev-vdW-DF2 put the 7 from the gas 0.56 eV (77%) too low, the 5 splittings on the surface 0.29 eV (31%) too low and the 3 recombinations 0.28 eV (22%) too high. In rev-vdW-DF2, 29 differences between them of over 0.2 eV (0.87 on average) were 58% off, and 86% had the right sign. So rev-vdW-DF2 missed our pass mark (0.2 eV and 25%, with differences under 50% off and 85% right in sign). RPBE met it. Trends between faces are barely tested. No measured case had a halogen, a precursor or a large ligand, or was on Mo or a silicide."], "members": [{"member": "C49-TiSi₂(021)", "rev-vdW-DF2": 0.27, "r²SCAN+rVV10": 0.39, "optB88-vdW": 0.3, "RPBE": 0.29}, {"member": "C54-TiSi₂(111)", "rev-vdW-DF2": 0.46, "r²SCAN+rVV10": 0.54, "optB88-vdW": 0.47, "RPBE": 0.43}, {"member": "C54-TiSi₂(131)", "rev-vdW-DF2": 0.05, "r²SCAN+rVV10": 0.04, "optB88-vdW": 0.03, "RPBE": 0.05}, {"member": "Co(0001)", "rev-vdW-DF2": 0.05, "r²SCAN+rVV10": 0.08, "optB88-vdW": 0.07, "RPBE": 0.12}, {"member": "CoSi(100)", "rev-vdW-DF2": 0.15, "r²SCAN+rVV10": 0.19, "optB88-vdW": 0.15, "RPBE": 0.16}, {"member": "CoSi₂(110)", "rev-vdW-DF2": 0.23, "r²SCAN+rVV10": 0.23, "optB88-vdW": 0.33, "RPBE": 0.22}, {"member": "CoSi₂(111)", "rev-vdW-DF2": 0.71, "r²SCAN+rVV10": 0.69, "optB88-vdW": 0.72, "RPBE": 0.77}, {"member": "CsCl-type RuSi(110)", "rev-vdW-DF2": 0.47, "r²SCAN+rVV10": 0.47, "optB88-vdW": 0.55, "RPBE": 0.58}, {"member": "Cu(111)", "rev-vdW-DF2": 0.29, "r²SCAN+rVV10": 0.22, "optB88-vdW": 0.32, "RPBE": 0.43}, {"member": "HfSi(210)", "note": "On a rigid slab the saddle has no imaginary mode, so its lowest one is left out of the rates.", "rev-vdW-DF2": 0.12, "r²SCAN+rVV10": 0.12, "optB88-vdW": 0.14, "RPBE": 0.09}, {"member": "Ir(111)", "rev-vdW-DF2": 0.14, "r²SCAN+rVV10": 0.16, "optB88-vdW": 0.15, "RPBE": 0.17}, {"member": "IrSi(011)", "rev-vdW-DF2": 0.3, "r²SCAN+rVV10": 0.28, "optB88-vdW": 0.32, "RPBE": 0.24}, {"member": "MnP-type RhSi(011)", "rev-vdW-DF2": 0.24, "r²SCAN+rVV10": 0.25, "optB88-vdW": 0.26, "RPBE": 0.19}, {"member": "Mo(110)", "note": "The saddle's mode hardly changes the reacting Si–Cl distance, so it's mainly another motion, such as a turn, a slide or an approach to the slab.", "rev-vdW-DF2": 0.0, "r²SCAN+rVV10": 0.04, "optB88-vdW": 0.0, "RPBE": 0.16}, {"member": "Mo₃Si(110)", "rev-vdW-DF2": 0.31, "r²SCAN+rVV10": 0.39, "optB88-vdW": 0.31, "RPBE": 0.34}, {"member": "Mo₅Si₃(110)", "rev-vdW-DF2": 0.72, "r²SCAN+rVV10": 0.8, "optB88-vdW": 0.76, "RPBE": 0.83}, {"member": "NbSi₂(10-12)", "note": "On the lowest proposed path DFT couldn't converge this step's saddle, so the barrier is only an estimate, which may be too high or too low.", "rev-vdW-DF2": 0.17, "r²SCAN+rVV10": 0.26, "optB88-vdW": 0.26, "RPBE": 0.39}, {"member": "Ni(111)", "rev-vdW-DF2": 0.1, "r²SCAN+rVV10": 0.13, "optB88-vdW": 0.11, "RPBE": 0.17}, {"member": "NiSi(010)", "note": "The top moves an atom of the slab by 1.35 Å, so it doesn't simply lie on the face as that was cut. ", "rev-vdW-DF2": 0.41, "r²SCAN+rVV10": 0.53, "optB88-vdW": 0.41, "RPBE": 0.45}, {"member": "NiSi(111)", "rev-vdW-DF2": 0.29, "r²SCAN+rVV10": 0.21, "optB88-vdW": 0.36, "RPBE": 0.45}, {"member": "NiSi₂(111)", "rev-vdW-DF2": 0.2, "r²SCAN+rVV10": 0.21, "optB88-vdW": 0.23, "RPBE": 0.24}, {"member": "PtSi(011)", "rev-vdW-DF2": 0.32, "r²SCAN+rVV10": 0.23, "optB88-vdW": 0.39, "RPBE": 0.36}, {"member": "Ru(0001)", "rev-vdW-DF2": 0.04, "r²SCAN+rVV10": 0.02, "optB88-vdW": 0.05, "RPBE": 0.06}, {"member": "TaSi₂(10-12)", "rev-vdW-DF2": 0.3, "r²SCAN+rVV10": 0.38, "optB88-vdW": 0.37, "RPBE": 0.53}, {"member": "TiSi(210)", "rev-vdW-DF2": 0.24, "r²SCAN+rVV10": 0.27, "optB88-vdW": 0.22, "RPBE": 0.28}, {"member": "Ti₅Si₃(0001)", "note": "The saddle's mode hardly changes the reacting Si–Cl distance, so it's mainly another motion, such as a turn, a slide or an approach to the slab. SiClCH3* has no spin in r²SCAN+rVV10, which would make the slab a stronger magnet. Its energy includes rev-vdW-DF2's change with spin less the clean slab's, of -0.01 eV. SiClCH3* had the program's warning on its electronic state: unconfirmed state. SiCH3* has no spin in r²SCAN+rVV10, which would make the slab a stronger magnet. Its energy includes rev-vdW-DF2's change with spin less the clean slab's, of -0.01 eV. SiCH3* had the program's warning on its electronic state: unconfirmed state. Cl* has no spin in r²SCAN+rVV10, which would make the slab a stronger magnet. Its energy includes rev-vdW-DF2's change with spin less the clean slab's, of -0.03 eV. Cl* had the program's warning on its electronic state: unconfirmed state. The top has no spin in r²SCAN+rVV10, which would make the slab a stronger magnet. Its energy includes rev-vdW-DF2's change with spin less the clean slab's, of -0.01 eV. The top had the program's warning on its electronic state: unconfirmed state. ", "rev-vdW-DF2": 0.23, "r²SCAN+rVV10": 0.23, "optB88-vdW": 0.19, "RPBE": 0.08}, {"member": "ZrSi₂(021)", "rev-vdW-DF2": 0.31, "r²SCAN+rVV10": 0.43, "optB88-vdW": 0.35, "RPBE": 0.49}, {"member": "hexagonal MoSi₂(10-11)", "note": "On a rigid slab the saddle has no imaginary mode, so its lowest one is left out of the rates. The top moves an atom of the slab by 0.92 Å, so it doesn't simply lie on the face as that was cut.", "rev-vdW-DF2": 0.12, "r²SCAN+rVV10": 0.14, "optB88-vdW": 0.16, "RPBE": 0.42}, {"member": "tetragonal MoSi₂(110)", "rev-vdW-DF2": 0.01, "r²SCAN+rVV10": 0.03, "optB88-vdW": 0.01, "RPBE": 0.02}, {"member": "tetragonal MoSi₂(112)", "note": "SiCH3* moves distant atoms of the slab by up to 0.42 Å, so its energy may include a change of the face itself.", "rev-vdW-DF2": 0.3, "r²SCAN+rVV10": 0.37, "optB88-vdW": 0.33, "RPBE": 0.32}, {"member": "tetragonal WSi₂(112)", "rev-vdW-DF2": 0.3, "r²SCAN+rVV10": 0.37, "optB88-vdW": 0.33, "RPBE": 0.32}, {"member": "δ-Ni₂Si(100)", "rev-vdW-DF2": 0.06, "r²SCAN+rVV10": 0.09, "optB88-vdW": 0.06, "RPBE": 0.07}], "agreement": {"margin": 0.05, "all methods but RPBE": {"on_each_member's_sign": {"agree": 27, "disagree": 0, "too_close_to_tell": 5}, "on_each_pair's_order": {"agree": 347, "disagree": 9, "too_close_to_tell": 140}}, "all methods": {"on_each_member's_sign": {"agree": 27, "disagree": 0, "too_close_to_tell": 5}, "on_each_pair's_order": {"agree": 299, "disagree": 47, "too_close_to_tell": 150}}, "r²SCAN+rVV10 against rev-vdW-DF2": {"on_each_member's_sign": {"agree": 27, "disagree": 0, "too_close_to_tell": 5}, "on_each_pair's_order": {"agree": 361, "disagree": 1, "too_close_to_tell": 134}, "mean_difference": 0.0275, "mean_absolute_difference_as_percent_of_the_mean_size": 19.0, "mean_absolute_difference_in_changes_between_members_as_percent_of_their_mean_size": 32.5}, "optB88-vdW against rev-vdW-DF2": {"on_each_member's_sign": {"agree": 27, "disagree": 0, "too_close_to_tell": 5}, "on_each_pair's_order": {"agree": 376, "disagree": 1, "too_close_to_tell": 119}, "mean_difference": 0.025, "mean_absolute_difference_as_percent_of_the_mean_size": 12.1, "mean_absolute_difference_in_changes_between_members_as_percent_of_their_mean_size": 19.1}, "RPBE against rev-vdW-DF2": {"on_each_member's_sign": {"agree": 27, "disagree": 0, "too_close_to_tell": 5}, "on_each_pair's_order": {"agree": 328, "disagree": 28, "too_close_to_tell": 140}, "mean_difference": 0.0566, "mean_absolute_difference_as_percent_of_the_mean_size": 31.2, "mean_absolute_difference_in_changes_between_members_as_percent_of_their_mean_size": 53.9}}}]}